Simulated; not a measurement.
{"formula": "Sr3V2O7", "space_group": "I4/mmm", "property": "core-level binding energy in X-ray photoemission", "of": {"line": "Sr 3d5/2"}, "method": {"name": "r²SCAN+U (U = 1 eV on V) without the valence electrons' spin–orbit coupling, with a core electron taken out of one atom in a supercell of 144 atoms, and the valence electrons relaxed (ΔSCF)", "program": "dft", "known_error": "We have set no line with a U against a measurement. Without one, r²SCAN's own energies in crystals with a gap were usually too high, by up to 1.3 eV for a 1s line and 3.8 for others."}, "notes": ["The spins were started in the crystal's antiferromagnetic order.", "Counted from the valence band's top, an energy tells as much of that top as of the atom's charge, and a spectrum that is counted from the Fermi level would lie higher.", "The sites of Sr are numbered as the structure lists them, and a value without a site is the mean over its atoms.", "The energies are the calculation's own, with no measured line to set their scale. In the supercell, the DFT code's search for a lower state of the electrons was off. Satellites, vibrations and surfaces are left out.", "The remaining notes are on the crystal's structure and ground state.", "The measured crystal that matches it was made under high pressure, and may be only metastable at normal pressure.", "r²SCAN+U can choose the wrong magnetic order, or give one to a crystal that really has none.", "A U can give moments to a compound with one d electron that really has none, as it does the metal SrVO₃, and VO₂, whose ions really pair."], "caution": "The crystal's structure or ground state is in some doubt; see the notes after the results.", "values": {"binding_energy_from_the_valence_band_top_eV": 133.08, "binding_energy_from_the_valence_band_top_by_site_eV": {"Sr1": 132.97, "Sr2": 133.13}, "counted_from": "the valence band's top"}, "structure": {"cell": {"a": 3.917, "c": 19.705}, "sites": [["Sr", "2a", 0, 0, 0], ["Sr", "4e", 0, 0, 0.1803], ["V", "4e", 0, 0, 0.4025], ["O", "2b", 0, 0, 0.5], ["O", "4e", 0, 0, 0.3083], ["O", "8g", 0, 0.5, 0.0953]], "relaxed_in": "r²SCAN+U (U = 1 eV on V)", "starting_structure": "a measured one from the Crystallography Open Database"}, "ground_state": {"method": "r²SCAN+U", "program": "dft", "energy_above_hull_meV_per_atom": 7, "magnetic_order": "antiferromagnetic", "kind_of_order_is_decided_in_this_method": false}, "notes_on_the_results": {"notes": ["The hole leaves the supercell charged. The DFT code adds 0.28 eV for its periodic images, with the electrons' permittivity of 5.8 to 5.9 that it gives in PBEsol+U.", "The remaining notes are on the crystal's structure and ground state.", "The magnetic order is undecided, since a last start reached a state below the one that is given, and no other orders were tried there.", "Against the structure on which the magnetic orders were first compared, the lowest one's relaxation strains the crystal by up to 1.9% and shifts atoms by up to 0.07 Å.", "Relaxed from bonds that are long and short in turn from ion to ion, which the starting structure's symmetry forbids, the crystal reaches a state with parallel spins that lies 43 meV per V below the state that is given, with a gap of about 0.6 eV. That shifts atoms by up to 0.07 Å, and the gain includes any tilts or other moves that come with it. So it would distort, and the values are the undistorted crystal's."]}, "run_times": {"this_property": ["r²SCAN+U single point (24 atoms, 48 k-points, spin-polarised): 22 s on 16 vCPUs (AMD EPYC).", "PBEsol+U DFPT permittivity and Born charges with their ground state (24 atoms, 160 k-points, 640-point k-mesh for the field's response in a reduced basis, spin-polarised): 7.4 min on 32 vCPUs (AMD EPYC).", "pydefect, image-charge correction: 1 s on 4 vCPUs (AMD EPYC).", "r²SCAN+U ΔSCF core-level binding energy from a ground state and a core-hole run, 2 runs (144 atoms, 8 k-points, spin-polarised): 14 to 21 min each on 16 vCPUs (AMD EPYC).", "r²SCAN single point (24 atoms, 48 k-points, spin-polarised): 34 s on 16 vCPUs (AMD EPYC).", "r²SCAN ΔSCF core-level binding energy from a ground state and a core-hole run, with its SCF unconverged (96 atoms, 18 k-points, spin-polarised): 30 min on 16 vCPUs (AMD EPYC).", "Together these used 22 vCPU-hours."]}}